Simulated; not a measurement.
{"formula": "LaPd4Si12", "space_group": "Im-3", "property": "optical response and colour of a metal", "method": {"name": "r²SCAN", "program": "dft", "known_error": "In our tests on 21 metals, its reflectance near 633 nm missed the measured one by 4 percentage points in the median, but by 19 to 28 in copper, TiN and AuAl₂, and in an earlier test by 38 in VN."}, "notes": ["The spectrum is that of independent particles, without local fields or spin–orbit coupling. The free electrons' damping isn't calculated, but taken as 0.1 eV. The transitions between bands are smeared by 0.1 eV, and their lifetimes, which would smooth peaks and dips, are left out.", "A reflectance is a flat surface's at normal incidence, and the colour is that of its mirror reflection in daylight. They and ε are means over polarisations. The film is free-standing and has that mean ε, and the sunlight is AM1.5G. The sphere is far smaller than the wavelength, and a value for a range is a mean over photon energy. The dip is the lowest clear local minimum from 390 to 750 nm, and its place is only rough.", "r²SCAN misplaces the f levels of La, so the transitions from or to them are unreliable.", "The lowest plasmon is taken as the first energy at which ε₁ rises through zero with an ε₂ under 2, or under 5 if that zero is sharp. The strongest peak of energy loss can lie far higher. Over 8 eV ε₁ often grazes zero, so the plasmon can be many eV wide, and another zero could have counted. Its energy hasn't been tested against measurement."], "values": {"unscreened_plasma_energy_of_free_electrons_eV": 3.89, "lowest_plasmon_eV": 16.8, "interband_onset_eV": null, "reflectance_percent": {"450 nm": 57, "550 nm": 53, "633 nm": 53, "650 nm": 53}, "permittivity_at_633_nm": {"ε1": 2.1, "ε2": 21}, "dip_in_reflectance": {"wavelength_nm": 700, "reflectance_percent": 50}, "interband_ε2": {"0.5 eV": 100, "0.75 eV": 67, "1 eV": 42, "1.25 eV": 29, "1.5 eV": 20, "2 eV": 21, "3 eV": 19, "5 eV": 8.2}, "colour_CIELAB": {"L*": 78, "a*": 2, "b*": -3, "C*": 4}, "sunlight_absorbed_by_an_opaque_piece_percent": 38, "daylight_through_a_10_nm_film_percent": 21, "absorption_of_a_small_sphere_in_water_um2_per_um3": {"400 to 700 nm": 12, "700 to 1350 nm": 5.6}, "mean_interband_ε2_from_800_to_2500_nm": 48}, "structure": {"cell": {"a": 8.375}, "sites": [["La", "2a", 0, 0, 0], ["Pd", "8c", 0.25, 0.25, 0.25], ["Si", "24g", 0, 0.1493, 0.3595]], "relaxed_in": "r²SCAN", "starting_structure": "a guess, made by putting other elements into a known structure and scaling its cell"}, "ground_state": {"method": "r²SCAN", "program": "dft", "energy_above_hull_meV_per_atom": 166, "magnetic_order": "none"}, "notes_on_the_results": {"notes": ["The mean ε₁ first rises through zero at 1.71 eV, but with an ε₂ of 17 that is too damped to count as a plasmon. The lowest zero that is sharp, or has little loss, is the plasmon at 16.80 eV.", "Up to 8 eV, the mean ε₂ of the transitions between bands has a local peak of 23 at 2.6 eV. It is already over 1 at 0.3 eV, the lowest energy that is looked at, so no onset is given. A clear window, in which it stays under 1 just above the plasmon, is looked for only where the plasmon lies under 5 eV.", "The absorption of a small sphere of it in water has no strong, clear peak between 0.5 and 5 eV, but rises to 64 μm² per μm³ by 5 eV. The sphere's plasmon needs ε₁ near −3.5 and a small ε₂."]}, "run_times": {"this_property": ["r²SCAN single point with independent-particle optics (17 atoms, 6×6×6 k-mesh, 187 bands, k·p interpolation between the k-points): 62 s on 4 vCPUs (AMD EPYC)."]}}